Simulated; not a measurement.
{"formula": "BaPdIn2", "space_group": "Cmcm", "property": "optical response and colour of a metal", "method": {"name": "r²SCAN", "program": "dft", "known_error": "In our tests on 21 metals, its reflectance near 633 nm missed the measured one by 4 percentage points in the median, but by 19 to 28 in copper, TiN and AuAl₂, and in an earlier test by 38 in VN."}, "notes": ["The spectrum is that of independent particles, without local fields or spin–orbit coupling. The free electrons' damping isn't calculated, but taken as 0.1 eV. The transitions between bands are smeared by 0.1 eV, and their lifetimes, which would smooth peaks and dips, are left out.", "A reflectance is a flat surface's at normal incidence, and the colour is that of its mirror reflection in daylight. They and ε are means over polarisations. The film is free-standing and has that mean ε, and the sunlight is AM1.5G. The sphere is far smaller than the wavelength, and a value for a range is a mean over photon energy. The dip is the lowest clear local minimum from 390 to 750 nm, and its place is only rough.", "The lowest plasmon is taken as the first energy at which ε₁ rises through zero with an ε₂ under 2, or under 5 if that zero is sharp. The strongest peak of energy loss can lie far higher. Over 8 eV ε₁ often grazes zero, so the plasmon can be many eV wide, and another zero could have counted. Its energy hasn't been tested against measurement."], "values": {"unscreened_plasma_energy_of_free_electrons_eV": 3.88, "least_unscreened_plasma_energy_over_polarisations_eV": 3.68, "polarisation_of_plasmon_and_onset": "along c", "lowest_plasmon_eV": 10.15, "interband_onset_eV": null, "reflectance_percent": {"450 nm": 49, "550 nm": 50, "633 nm": 52, "650 nm": 52}, "permittivity_at_633_nm": {"ε1": -2.9, "ε2": 13}, "dip_in_reflectance": {"wavelength_nm": 400, "reflectance_percent": 47}, "interband_ε2": {"0.5 eV": 59, "0.75 eV": 39, "1 eV": 33, "1.25 eV": 25, "1.5 eV": 17, "2 eV": 13, "3 eV": 10, "5 eV": 4.3}, "plasmonic_quality_−ε1/ε2_at_633_nm": 0.22, "colour_CIELAB": {"L*": 76, "a*": 0, "b*": 1, "C*": 1}, "sunlight_absorbed_by_an_opaque_piece_percent": 41, "daylight_through_a_10_nm_film_percent": 33, "width_of_hyperbolic_range_eV": 0.0, "absorption_of_a_small_sphere_in_water_um2_per_um3": {"400 to 700 nm": 22, "700 to 1350 nm": 6.9}, "mean_interband_ε2_from_800_to_2500_nm": 32}, "structure": {"cell": {"a": 4.571, "b": 11.886, "c": 8.051}, "sites": [["Ba", "4c", 0, 0.0471, 0.25], ["Pd", "4c", 0, 0.7756, 0.25], ["In", "8f", 0, 0.3315, 0.0575]], "relaxed_in": "r²SCAN", "starting_structure": "a calculated one from the Materials Project"}, "ground_state": {"method": "r²SCAN", "program": "dft", "energy_above_hull_meV_per_atom": 0, "magnetic_order": "none"}, "notes_on_the_results": {"notes": ["The free electrons' plasma energy is 3.88 eV (3.9 along a, 3.7 along b and 4.1 along c). The plasmon is given for light polarised along c, where the crystal conducts best. That polarisation's ε₁ first rises through zero at 1.95 eV, but with an ε₂ of 12 that is too damped to count as a plasmon. The lowest zero that is sharp, or has little loss, is the plasmon at 10.15 eV.", "For light polarised along c, the ε₂ of the transitions between bands is already over 1 at 0.3 eV, the lowest energy that is looked at, so no onset is given. A clear window, in which it stays under 1 just above the plasmon, is looked for only where the plasmon lies under 5 eV.", "At 633 nm, by axis, ε is −2.2 + 13i along a, −6.6 + 15i along b and 0.05 + 12i along c. Depending on the polarisation, it reflects 50% along a, 59% along b and 45% along c, a contrast of 14 points.", "The absorption of a small sphere of it in water has no strong, clear peak between 0.5 and 5 eV, but rises to 97 μm² per μm³ by 5 eV. The sphere's plasmon needs ε₁ near −3.5 and a small ε₂.", "From 4.67 eV to 5.75 eV, ε₁ is negative for one polarisation and positive for another, and that is the widest of several such stretches. But to count as hyperbolic it has to be larger in size than ε₂ in both, and no such range is 0.05 eV wide. Within that stretch it comes nearest at 5.32 eV, where ε is −1.8 + 3.9i along a, 0.56 + 4.3i along b and −1.3 + 4.1i along c."]}, "run_times": {"this_property": ["r²SCAN single point with independent-particle optics (8 atoms, 300 k-points, 81 empty bands, k·p interpolation between the k-points): 25 min on 4 vCPUs (AMD EPYC)."]}}